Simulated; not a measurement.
{"formula": "Ba2Pt6ZnSi", "space_group": "R-3m", "property": "plasma frequency and Fermi velocity", "method": {"name": "r²SCAN", "program": "The DFT code and BoltzTraP2 26.3.1", "known_error": "In our tests on 28 metals, its plasma frequencies missed the measured ones by 13% in the median and were mostly too high, most of all in the magnets Fe and FeSn, at 1.7 and 2.6 times the measured."}, "notes": ["BoltzTraP2 interpolated the bands from 2045 irreducible k-points. The sums over the Fermi surface are at 300 K, without spin–orbit coupling. The plasma frequency is Drude's, unscreened. All electrons are taken to have one mean free path λ, which isn't calculated. Correlations that make electrons heavier are left out."], "structure": {"cell": {"a": 6.586, "c": 17.114}, "sites": [["Ba", "6c", 0, 0, 0.2919], ["Pt", "18h", 0.1356, 0.8644, 0.1206], ["Zn", "3a", 0, 0, 0], ["Si", "3b", 0, 0, 0.5]], "relaxed_in": "r²SCAN", "starting_structure": "a calculated one from the Alexandria database"}, "values": {"plasma_frequency_eV": 2.78, "rms_fermi_velocity_1e5_m_per_s": 5.75, "resistivity_times_mean_free_path_1e-16_ohm_m2": 39.1, "lowest_plasma_frequency_eV": 1.15, "highest_plasma_frequency_eV": 3.3, "resistivity_times_mean_free_path_along_best_axis_1e-16_ohm_m2": 28.4, "resistivity_times_mean_free_path_along_worst_axis_1e-16_ohm_m2": 159}, "ground_state": {"method": "r²SCAN", "program": "dft", "energy_above_hull_meV_per_atom": 47, "magnetic_order": "none"}, "notes_on_the_results": {"notes": ["The plasma frequency is 3.30 eV in the ab plane and 1.15 along c, with a root mean square of 2.78. On their own k-mesh, these sums have 0.19 states per eV and atom at the Fermi level.", "The resistivity times λ is 28.4 × 10⁻¹⁶ Ω m² in the ab plane and 159 along c, with a harmonic mean of 39.1."]}, "run_times": {"this_property": ["r²SCAN single point with band energies (10 atoms, 6×6×6 k-mesh, bands at 44 k-points): 23 s on 4 vCPUs (AMD EPYC).", "r²SCAN single point with band energies, 9 runs (10 atoms, 6×6×6 k-mesh): from 14 s (bands at 111 k-points) to 33 s (bands at 1,022 k-points) on 16 vCPUs (AMD EPYC), summing to 3.4 min.", "BoltzTraP2, band interpolation and Boltzmann transport, 5 runs (10 atoms, 6 bands): from 3 s (44 irreducible k-points) to 21 s (2,045 irreducible k-points) on 4 vCPUs (Intel Xeon), summing to 37 s.", "Together these used 58 vCPU-minutes."]}}